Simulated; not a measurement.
{"formula": "YScAuZn", "space_group": "F-43m", "property": "orbital make-up of the electronic states", "method": {"name": "r²SCAN, with Löwdin's projections of the states", "program": "our DFT code", "known_error": "In our tests on 61 crystals, our DFT code and VASP agreed within 0.05 eV on a centre and 1 point on a share nine times in ten, but another choice of orbitals often changes a share by 10 to 60% of itself, and typically moves a centre by 0.1 eV, or by 0.3 for an early metal's d and 0.7 for a metal's p."}, "notes": ["Our DFT code projects the states on free atoms' orbitals, made orthogonal by Löwdin's method, and our own script averages over energy, so counts and shares are approximate.", "A shell's centre is the mean energy of the middle 80% of its filled states, over all its element's atoms, and its marks are the means around their 10% and 90% points. Its count includes its share of the bonds, so a formally empty shell has one too.", "In our tests against measurement (in arXiv:1505.05245 and arXiv:2007.11150), r²SCAN put the d states of Zn and Cd 1.6 to 3.2 eV too high.", "Energies are from the Fermi level, and states are counted down to −12 eV, or −17 for Y 4d, Sc 3d and Zn 3d. A shell may have gaps between its marks, so its centre is a mean and needn't be a level. Weight in a distant band can pull a mark far out, and the centre too.", "Densities of states are of both spins, and are converged to about 5%, except beside narrow peaks and in dips. Those at the Fermi level are averaged over about 0.1 eV, so beside a steep edge they take in its tail.", "The rest of the states lies in shells that aren't named, such as most elements' outer s, or in no orbital, as between the atoms. Most metals' empty p shells aren't projected on, so their neighbours' counts and shares take in part of that weight.", "The d shells of Y and Sc are wide enough to take in part of the neighbours' states, so their weight in the filled states and at the Fermi level can be too high.", "These states are calculated without spin–orbit coupling, which would split Au 5d."], "values": {"filled_shells": {"Y 4d": {"electrons_per_atom": 2.5, "centre_eV": -2.36, "lower_mark_eV": -5.5, "upper_mark_eV": -0.4}, "Sc 3d": {"electrons_per_atom": 1.8, "centre_eV": -1.89, "lower_mark_eV": -5.2, "upper_mark_eV": -0.2}, "Au 5d": {"electrons_per_atom": 9.6, "centre_eV": -5.13, "lower_mark_eV": -5.5, "upper_mark_eV": -4.5}, "Zn 3d": {"electrons_per_atom": 9.9, "centre_eV": -7.39, "lower_mark_eV": -7.4, "upper_mark_eV": -7.3}}, "states_at_the_fermi_level_per_eV_per_atom": 0.63, "mean_states_per_eV_per_atom_in_ranges_from_the_fermi_level": {"−1.5 to 0 eV": 0.62, "−0.3 to 0 eV": 0.6, "0 to 0.3 eV": 0.56, "0 to 1.5 eV": 1.02}, "shares_at_the_fermi_level_percent": {"Sc 3d": 35, "Y 4d": 31, "Au 5d": 4, "the rest": 29}, "states_at_the_fermi_level_per_eV_per_atom_of_its_element": {"Y 4d": 0.78, "Sc 3d": 0.89, "Au 5d": 0.1, "Zn 3d": 0.01}}, "structure": {"cell": {"a": 6.948}, "sites": [["Y", "4a", 0, 0, 0], ["Sc", "4b", 0.5, 0.5, 0.5], ["Au", "4c", 0.25, 0.25, 0.25], ["Zn", "4d", 0.75, 0.75, 0.75]], "relaxed_in": "r²SCAN", "starting_structure": "a calculated one from the Alexandria database"}, "ground_state": {"method": "r²SCAN", "program": "our DFT code", "energy_above_hull_meV_per_atom": 65, "magnetic_order": "none"}, "notes_on_the_results": {"notes": ["Within 1.5 eV of the Fermi level the density of states, per eV and atom and averaged over about 0.1 eV, is highest (2.03) at +0.50 eV. It stays above half of that from +0.33 to +0.62 eV. Within 1.5 eV of the Fermi level it is lowest (0.18) at +0.75 eV."]}, "run_times": {"this_property": ["Our DFT code, r²SCAN single point with density of states (4 atoms, 9×9×9 k-mesh, 16×16×16 k-mesh for the density of states): 16 s on 4 vCPUs (AMD EPYC)."]}}